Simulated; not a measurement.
{"formula": "Ag3RuBr2F6", "space_group": "C2/m", "property": "magnetic ordering temperature, exchange couplings and magnons", "method": {"name": "r²SCAN fit to collinear orders' energies, with a classical Monte Carlo", "program": "The DFT code and UppASD 6.0.2", "known_error": "On insulators in our tests, it came within a quarter of the measured ordering temperature for 8 of 17, and was mostly too high."}, "notes": ["The couplings are from the energies of collinear orders, with the relaxed crystal held. 10 runs were made, in cells of up to 24 atoms. The k-meshes have 45 to 50 points.", "They are fitted to E = −Σ J e·e over pairs of unit vectors, so a positive J favours parallel spins. There are 5 couplings, out to 8.9 Å, which take in those of longer bonds. They have as many terms as there are energies, so nothing tests the fit.", "The magnons are from linear spin-wave theory without anisotropy.", "The Curie–Weiss temperature is much rougher than an ordering temperature, and can have the wrong sign where couplings compete.", "A coupling's neighbours are the number of such pairs that an atom of its first site has, on average.", "With the same couplings, quantum spins S would have mean-field and Curie–Weiss temperatures (S + 1)/S times as large as these classical ones.", "The remaining notes are on the crystal's structure and ground state.", "r²SCAN can choose the wrong magnetic order, or give one to a crystal that really has none."], "caution": "The crystal's structure or ground state is in some doubt; see the notes after the results.", "values": {"neel_temperature_K": 11, "mean_field_temperature_K": 18, "curie_weiss_temperature_K": -29, "model_keeps_the_order": true, "magnon_bandwidth_meV": 4.1, "fastest_magnon_speed_km_per_s": 3.2, "slowest_magnon_speed_km_per_s": 0.55, "mean_spins_with_what_they_induce_μB": {"Ru": 3.0}, "chief_couplings": [{"pair": "Ru–Ru", "distance_Å": 4.71, "neighbours": 2, "spins": "opposed", "J_meV": -0.7}, {"pair": "Ru–Ru", "distance_Å": 6.87, "neighbours": 2, "spins": "parallel", "J_meV": -0.19}, {"pair": "Ru–Ru", "distance_Å": 7.58, "neighbours": 4, "spins": "opposed", "J_meV": -1.12}, {"pair": "Ru–Ru", "distance_Å": 8.33, "neighbours": 4, "spins": "opposed", "J_meV": -0.07}, {"pair": "Ru–Ru", "distance_Å": 8.89, "neighbours": 4, "spins": "parallel", "J_meV": -0.27}]}, "structure": {"cell": {"a": 13.509, "b": 6.873, "c": 4.706, "beta": 90.43}, "sites": [["Ag", "2a", 0, 0, 0], ["Ag", "4f", 0.25, 0.25, 0.5], ["Ru", "2d", 0, 0.5, 0.5], ["Br", "4i", 0.1883, 0, 0.1316], ["F", "4i", 0.3857, 0, 0.725], ["F", "8j", 0.0599, 0.3037, 0.721]], "relaxed_in": "r²SCAN", "starting_structure": "a calculated one from the Alexandria database"}, "ground_state": {"method": "r²SCAN", "program": "dft", "energy_above_hull_meV_per_atom": 0, "magnetic_order": "antiferromagnetic"}, "notes_on_the_results": {"notes": ["All of one atom's couplings add up to: Ru +4.68 meV. In such a sum each counts as positive where it favours this order. In the model, parallel spins lie 6.2 meV per spin above this order, with the structure held.", "In the model this order is stable against every small turn, so no spiral, canting or other order lies lower.", "The remaining notes are on the crystal's structure and ground state.", "Without a U, the gap in r²SCAN of a compound with moments on an open d shell can be several times too narrow.", "The ground state leaves out spin–orbit coupling, which is strong on Ru, and can change or remove the moments, and with them the order and any gap."]}, "run_times": {"this_property": ["r²SCAN single point, 10 runs (24 atoms, spin-polarised): from 15 s (48 k-points) to 33 s (50 k-points) on 16 vCPUs, summing to 3.9 min.", "UppASD, classical Heisenberg Monte Carlo temperature scan with the model's ground state and spin waves (2 spins and 16 couplings per cell, supercells of some thousands of spins): 42 s on 16 vCPUs (AMD EPYC).", "Together these used 73 vCPU-minutes."]}}